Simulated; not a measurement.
{"formula": "TiNb3O6", "space_group": "R-3", "property": "effective masses", "method": {"name": "r²SCAN+U without spin–orbit coupling or phonons, as the bare bands' conductivity masses, averaged over each edge's carriers at 300 K", "program": "The DFT code and BoltzTraP2 26.3.1"}, "notes": ["A carrier's mass is the harmonic mean over directions.", "The distance to the next band is the least at one k-point, among the states within 0.1 eV of the edge.", "Coordinates of k are in the reciprocal axes of the conventional cell.", "The remaining notes are on the crystal's structure and ground state.", "In our tests on oxides, the gap in r²SCAN with a U missed measured ones by 0.5 eV on average, and was about as often too wide as too narrow."], "caution": "Some of these results are doubtful; see the notes after them.", "values": {"electron_mass_mₑ": 3.6, "electron_masses_by_direction_mₑ": {"in the ab plane": 3.4, "along c": 4.2}, "electron_density_of_states_mass_mₑ": 7.0, "effective_density_of_conduction_states_at_300_K_per_cm3": 4.7e+20, "conduction_bottom_at": "zone-boundary point k = (0, 0.5, 1)", "distance_to_the_next_conduction_band_eV": 0.35, "hole_mass_mₑ": 3.0, "hole_masses_by_direction_mₑ": {"in the ab plane": 2.2, "along c": 11}, "hole_density_of_states_mass_mₑ": 4.5, "effective_density_of_valence_states_at_300_K_per_cm3": 2.4e+20, "valence_top_at": "Γ", "distance_to_the_next_valence_band_eV": 0.35}, "structure": {"cell": {"a": 7.933, "c": 14.421}, "sites": [["Ti", "6c", 0, 0, 0.2266], ["Nb", "18f", 0.0215, 0.2169, 0.4223], ["O", "18f", 0.0271, 0.2063, 0.6732], ["O", "18f", 0.0768, 0.2377, 0.1666]], "relaxed_in": "r²SCAN+U (U = 1.4 eV on Ti)", "starting_structure": "a calculated one from the Materials Project"}, "ground_state": {"method": "r²SCAN+U", "program": "dft", "energy_above_hull_meV_per_atom": 0, "magnetic_order": "none"}, "notes_on_the_results": {"notes": ["HSE06 puts the valence top near k = (0, 0, 0.75), so the holes' masses may differ from these.", "The gap of these bands, 0.76 eV, is well under HSE06's with spin–orbit coupling, 1.37, so their edges may be other states than the real ones, or have other shapes."], "on_the_method": {"known_error": "We have no test on bands as narrow as its electrons' and holes', whose masses depend strongly on the functional and the U, and whose real carriers often hop as small polarons."}}, "run_times": {"this_property": ["r²SCAN+U single point with band energies, 5 runs (20 atoms, 162 k-points): from 7 s (bands at 1 k-point) to 26 s (bands at 320 k-points) on 16 vCPUs, summing to 1.7 min.", "BoltzTraP2, band interpolation and Boltzmann transport (20 atoms, 6 bands, 286 irreducible k-points): 4 s on 4 vCPUs (AMD EPYC).", "Together these used 27 vCPU-minutes."]}}